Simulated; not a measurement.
{"formula": "CaZrSb2", "space_group": "R-3m", "property": "orbital make-up of the electronic states", "method": {"name": "r²SCAN+rVV10, with Löwdin's projections of the states", "program": "our DFT code", "known_error": "In our tests on 61 crystals, our DFT code and VASP agreed within 0.05 eV on a centre and 1 point on a share nine times in ten, but another choice of orbitals often changes a share by 10 to 60% of itself, and typically moves a centre by 0.1 eV, or by 0.3 for an early metal's d and 0.7 for a metal's p."}, "notes": ["Our DFT code projects the states on free atoms' orbitals, made orthogonal by Löwdin's method, and our own script averages over energy, so counts and shares are approximate.", "A shell's centre is the mean energy of the middle 80% of its filled states, over all its element's atoms, and its marks are the means around their 10% and 90% points. Its count includes its share of the bonds, so a formally empty shell has one too.", "Energies are from the Fermi level, and states are counted down to −17 eV. A shell may have gaps between its marks, so its centre is a mean and needn't be a level. Weight in a distant band can pull a mark far out, and the centre too.", "Densities of states are of both spins, and are converged to about 5%, except beside narrow peaks and in dips. Those at the Fermi level are averaged over about 0.1 eV, so beside a steep edge they take in its tail.", "The rest of the states lies in shells that aren't named, such as most elements' outer s, or in no orbital, as between the atoms. Most metals' empty p shells aren't projected on, so their neighbours' counts and shares take in part of that weight.", "The empty d shell of Ca is projected on for the shares, and not for the counts.", "The d shell of Ca is wide enough to take in part of the neighbours' states, so its weight at the Fermi level can be too high.", "These states are calculated without spin–orbit coupling, which would split Sb 5p."], "values": {"filled_shells": {"Zr 4d": {"electrons_per_atom": 2.9, "centre_eV": -2.46, "lower_mark_eV": null, "upper_mark_eV": -1.0}, "Sb 5s": {"electrons_per_atom": 1.7, "centre_eV": -9.22, "lower_mark_eV": -9.9, "upper_mark_eV": -7.7}, "Sb 5p": {"electrons_per_atom": 4.2, "centre_eV": -2.37, "lower_mark_eV": -3.8, "upper_mark_eV": -1.0}}, "states_at_the_fermi_level_per_eV_per_atom": 0.2, "mean_states_per_eV_per_atom_in_ranges_from_the_fermi_level": {"−1.5 to 0 eV": 0.43, "−0.3 to 0 eV": 0.18, "0 to 0.3 eV": 0.22, "0 to 1.5 eV": 0.43}, "shares_at_the_fermi_level_percent": {"Zr 4d": 46, "Sb 5p": 35, "Ca 3d": 15, "the rest": 4}, "states_at_the_fermi_level_per_eV_per_atom_of_its_element": {"Ca 3d": 0.12, "Zr 4d": 0.37, "Sb 5s": 0.001, "Sb 5p": 0.14}}, "structure": {"cell": {"a": 4.206, "c": 21.864}, "sites": [["Ca", "3a", 0, 0, 0], ["Zr", "3b", 0, 0, 0.5], ["Sb", "6c", 0, 0, 0.2427]], "relaxed_in": "r²SCAN+rVV10", "starting_structure": "a calculated one from the Alexandria database"}, "ground_state": {"method": "r²SCAN+rVV10", "program": "our DFT code", "energy_above_hull_meV_per_atom": 0, "magnetic_order": "none"}, "notes_on_the_results": {"notes": ["Part of Zr 4d lies far down, among the s bands, which pull its lower mark down to −6.5 eV, so that isn't given as a value.", "Within 1.5 eV of the Fermi level the density of states, per eV and atom and averaged over about 0.1 eV, is highest (0.82) at +0.75 eV. It stays above half of that from +0.48 to +0.97 eV. Within 1.5 eV of the Fermi level it is lowest (0.17) at −0.25 eV."]}, "run_times": {"this_property": ["Our DFT code, r²SCAN+rVV10 single point with density of states, 2 runs (4 atoms, 10×10×10 k-mesh, 18×18×18 k-mesh for the density of states): 13 to 15 s each on 16 vCPUs (AMD EPYC).", "Of these, the runs added for the analysis of the shells (methods run: r²SCAN+rVV10) used 4.0 vCPU-minutes.", "Of these, the runs added for the analysis of the Fermi level (methods run: r²SCAN+rVV10) used 3.5 vCPU-minutes.", "A calculation may also rest on runs that weren't added for it."]}}